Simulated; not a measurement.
{"formula": "ZrWFe4", "space_group": "F-43m", "property": "magnetocrystalline anisotropy and orbital moments", "method": {"name": "r²SCAN with spin–orbit coupling, by second variation with a local stand-in for r²SCAN's exchange–correlation kernel in the spins' response", "program": "dft", "known_error": "We haven't tested its orbital moments against measurements."}, "notes": ["Orbital moments are means over a site's atoms, within atomic spheres, in second variation, and positive where parallel to the atom's spin.", "The finest k-mesh has 432 points, with 58 empty bands and a smearing of 0.1 eV.", "The remaining notes are on the crystal's structure and ground state.", "r²SCAN puts the magnetic metals Cr, Fe and Co too low in energy beside many of their compounds, so one that has been made can seem unstable, most of all where that element is among its competing phases.", "r²SCAN can give a metal moments that are too large, or that the real one lacks, and can choose the wrong order."], "values": {"anisotropy_constant_MJ_per_m3": null, "spin_magnetisation_T": 1.3, "orbital_moments_μB": {"spins along a": {"Zr": -0.018, "W": -0.131, "Fe": 0.052}}}, "structure": {"cell": {"a": 6.929}, "sites": [["Zr", "4a", 0, 0, 0], ["W", "4c", 0.25, 0.25, 0.25], ["Fe", "16e", 0.6243, 0.6243, 0.6243]], "relaxed_in": "r²SCAN", "starting_structure": "a calculated one from the Alexandria database"}, "ground_state": {"method": "r²SCAN", "program": "dft", "energy_above_hull_meV_per_atom": 159, "magnetic_order": "ferromagnetic"}, "notes_on_the_results": {"notes": ["Spin–orbit coupling is added to the collinear state by second variation. In r²SCAN the spin moments within atomic spheres are Zr −0.27, W 0.08, Fe 2.54 μB.", "The crystal and its order are cubic, so to second order in the coupling no direction is favoured. The fourth-order constant that is left isn't calculated. In a metal it is usually some hundredths of a MJ/m³, but can be much more where an atom has a large orbital moment."]}, "run_times": {"this_property": ["r²SCAN single point with force-theorem magnetic anisotropy (6 atoms, 432 k-points, spin-polarised): 63 s on 4 vCPUs (Intel Xeon)."]}}